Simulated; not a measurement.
{"material": "amorphous SiO₂/largely crystalline HfO₂ with an oxide layer of 75% Y and 25% La", "family": "dipole layers between amorphous silica and largely crystalline hafnia", "design": {"dopant": "Y", "codopant": "La", "share": 25}, "added_cations_1e14_per_cm2": {"La": 1.81, "Y": 5.44}, "method": "Learned potentials made this structure. NEP89 quenched the two films, and PET-MAD relaxed them, and then, with every mass set to 25 u, melted the middle of the stack at 5000 K, held it at 3200 K for 4.5 ps, cooled it to 1400 K in 9 ps and then to 100 K, and relaxed it. r²SCAN at 500 eV (PAW, Γ point, dipole correction) then relaxed it for up to 12 steps, towards 0.12 eV/Å. Atoms tagged 0 stayed where the potentials put them, and those tagged 2 moved as one body. The undoped stacks' and crystalline oxides' values were calculated beforehand in the DFT code, with the same PAW files. A threshold shift is the vacuum step of a blank, which is the same stack with a layer of HfO₂, less this stack's.", "check_against_measurements": "This method missed its check: for six elements, differences between mean shifts were 0.32 V off, where 0.25 was allowed and predicting no change gives 0.44. That supports a large change's direction, and not its size. The other quantities are unchecked. Measured with Y alone, in other stacks: −0.14 V for 0.1 nm of its oxide, and −0.22 V for 0.7 nm (Zheng et al., IEEE Transactions on Electron Devices, 2022).", "limits": "There is no silicon channel, gate metal or fixed charge, and the layer was put at the interface by hand. The potentials have no explicit long-range electrostatics. PET-MAD's energies favour large dipoles more than r²SCAN's do, so it probably exaggerates differences between layers. The slab's free faces can set its gap. The melt's height is fixed by an assumed volume for each oxide, which the added thickness mostly repeats.", "note": "This is one small glass. Its step scatters from glass to glass by 0.6 to 1.2 V, depending on the layer, so only the mean of many is a prediction. A state's shares are as the DFT code divides it among the atoms, and another division would give other shares.", "zero_of_the_shifts": "The blank only adds HfO₂ to HfO₂, which should shift nothing, yet its vacuum step lies 0.26 ± 0.05 V from that of the stack with no layer, for an unknown cause. So the zero of these shifts is unsure by about that much, and those from the blank were mostly more negative than the measured ones.", "threshold_shift_of_all_cells_V": {"mean": -0.357, "standard_error": 0.072, "cells": 128, "mean_from_the_stack_with_no_layer": -0.092}, "r2SCAN": {"vacuum_step_hafnia_less_silica_eV": -0.401, "slab_gap_eV": 4.019, "highest_filled_state_shares": {"O": 0.95, "Si": 0.0, "Hf": 0.05, "La": 0.0, "Y": 0.0}, "lowest_empty_state_shares": {"O": 0.62, "Si": 0.12, "Hf": 0.05, "La": 0.06, "Y": 0.15}, "threshold_shift_V": -0.575, "largest_force_left_eV_per_angstrom": 0.079, "dopants": {"La": {"effective_coordination_number": 4.89, "oxygen_bond_angstrom": 2.41, "share_of_its_oxygens_on_Si": 0.73, "share_of_its_oxygens_on_Hf": 0.18}, "Y": {"effective_coordination_number": 5.22, "oxygen_bond_angstrom": 2.256, "share_of_its_oxygens_on_Si": 0.5, "share_of_its_oxygens_on_Hf": 0.46}}, "Si_O_Si_bridges": 41, "oxygens_on_one_Si": 14, "O_O_bonds": 0}, "structure_from_the_learned_potentials": {"cell_angstrom": [10.5, 10.5, 29.0], "elements": "O O O O O O Si O Si Si Si O O O O O Si Si Si O O O O O O Si Si Si O O O Si O O O O Si O O O O Si O O O O Si Si O O Si Si O O Si O O O O O Si Si Si Si O O O Si O O O Si O O Hf O O Hf O Hf O O O Hf O Hf O O O O Hf O Hf Hf Hf Hf O O O O O O Hf O O O Hf O Hf O O O O Hf O O Hf Hf O O O Hf O O Hf O Hf O O O Hf Hf O O O Hf Hf O O O O Hf O O O La O Y O Y O Y O Y O O Y La O Y O O O O", "tags": "10111001101101000101001001100010000101111001000010001111001111100101010121112212222122111221211121121122211112112222121221122112211122122111222111111111111111111111", "positions_angstrom": [[7.883, 2.674, 9.703], [5.072, 6.774, 6.416], [5.703, 3.964, 9.588], [7.55, 4.606, 11.454], [9.398, 9.631, 11.929], [7.881, 7.636, 6.079], [1.552, 8.604, 6.422], [1.358, 9.705, 16.016], [4.502, 5.046, 9.553], [4.148, 9.952, 6.254], [8.336, 0.397, 11.731], [5.215, 6.418, 10.023], [2.979, 3.093, 6.323], [1.928, 3.835, 12.776], [3.766, 5.393, 8.146], [9.77, 1.144, 8.511], [4.413, 2.364, 6.555], [5.53, 8.684, 16.134], [8.202, 1.289, 8.915], [3.373, 4.523, 10.584], [1.189, 4.68, 7.905], [5.832, 3.13, 6.247], [0.977, 8.235, 11.887], [2.469, 7.542, 7.286], [9.342, 5.638, 5.358], [1.961, 7.313, 10.977], [4.188, 9.429, 10.916], [9.357, 4.074, 5.805], [6.7, 7.83, 8.271], [0.802, 9.751, 7.285], [1.246, 6.576, 9.734], [0.252, 5.694, 8.766], [4.373, 0.968, 5.707], [9.897, 6.681, 7.766], [2.63, 5.498, 5.823], [7.69, 7.092, 10.625], [3.447, 0.871, 8.708], [7.168, 10.402, 12.746], [0.61, 9.895, 9.898], [6.159, 2.543, 11.902], [9.408, 6.252, 12.356], [7.42, 2.819, 6.527], [1.883, 1.278, 8.525], [4.455, 4.768, 13.037], [0.444, 3.66, 5.717], [4.423, 2.023, 8.143], [1.805, 4.212, 6.448], [0.62, 0.262, 8.524], [4.6, 5.005, 16.674], [3.784, 10.035, 7.847], [9.432, 7.019, 6.226], [6.34, 7.835, 6.693], [6.375, 4.676, 20.1], [9.614, 5.184, 9.846], [6.327, 7.56, 9.818], [3.136, 8.278, 10.437], [8.34, 2.939, 5.119], [7.462, 1.465, 7.46], [2.774, 6.889, 17.594], [3.85, 0.388, 10.206], [3.12, 4.774, 12.187], [8.649, 5.771, 11.029], [3.602, 6.292, 16.339], [3.541, 6.37, 6.871], [8.438, 3.956, 7.203], [7.887, 0.229, 10.117], [2.795, 9.296, 5.549], [6.784, 3.363, 10.651], [5.598, 9.187, 6.129], [1.255, 0.377, 12.304], [0.24, 7.899, 5.682], [0.484, 9.737, 11.512], [7.72, 3.14, 21.863], [2.528, 5.586, 15.334], [2.79, 6.785, 19.602], [7.641, 2.899, 15.334], [7.72, 10.141, 21.864], [3.882, 1.386, 22.36], [7.075, 8.326, 16.069], [1.216, 6.635, 23.456], [7.764, 1.388, 23.821], [10.248, 6.637, 22.062], [10.247, 3.137, 22.064], [7.933, 3.358, 19.604], [2.511, 4.886, 23.832], [1.217, 3.135, 23.456], [9.561, 8.008, 14.952], [4.188, 9.734, 12.471], [9.154, 3.268, 17.985], [7.764, 4.887, 23.819], [6.471, 3.134, 23.45], [2.686, 10.143, 18.597], [9.134, 4.886, 22.348], [1.895, 3.479, 19.805], [4.865, 4.408, 18.679], [8.072, 10.103, 19.662], [0.07, 1.386, 23.876], [1.111, 8.015, 19.793], [6.323, 3.088, 18.157], [5.324, 1.385, 23.881], [2.982, 3.499, 18.156], [1.103, 5.349, 19.504], [1.217, 10.134, 23.456], [0.07, 4.887, 23.878], [2.47, 6.639, 21.874], [9.098, 4.916, 20.259], [10.0, 6.716, 19.339], [7.923, 6.396, 18.486], [3.168, 10.125, 16.679], [10.246, 10.135, 22.065], [5.009, 2.515, 14.719], [3.778, 1.42, 16.702], [4.995, 10.135, 22.069], [6.47, 6.634, 23.449], [2.511, 1.389, 23.833], [5.323, 8.384, 23.881], [10.016, 9.401, 16.54], [9.134, 1.386, 22.348], [8.613, 1.46, 20.242], [2.469, 3.14, 21.873], [7.721, 6.639, 21.863], [6.69, 6.742, 19.953], [6.61, 0.344, 18.513], [2.512, 8.388, 23.83], [3.883, 8.385, 22.359], [3.775, 8.441, 20.302], [4.818, 10.045, 19.507], [5.324, 4.885, 23.881], [7.763, 8.387, 23.818], [5.179, 10.066, 15.285], [1.168, 10.18, 19.848], [9.481, 2.805, 16.13], [0.069, 8.384, 23.878], [4.995, 3.135, 22.069], [4.801, 9.146, 17.549], [6.471, 10.134, 23.45], [9.134, 8.385, 22.348], [4.952, 6.445, 18.968], [6.411, 8.788, 19.995], [8.942, 8.237, 20.273], [4.995, 6.634, 22.067], [3.882, 4.885, 22.36], [2.469, 10.142, 21.874], [9.767, 4.851, 15.49], [0.883, 2.547, 15.228], [7.832, 8.015, 13.388], [7.208, 6.075, 14.373], [5.292, 0.859, 13.223], [1.088, 1.653, 19.895], [0.545, 2.186, 13.07], [9.976, 10.034, 18.633], [6.384, 4.128, 13.767], [4.472, 7.514, 15.638], [8.324, 6.378, 16.323], [2.407, 6.282, 12.165], [5.684, 8.886, 10.481], [6.22, 1.617, 16.545], [0.575, 6.202, 14.157], [9.164, 0.679, 16.155], [3.049, 3.31, 15.789], [4.182, 1.235, 20.275], [3.527, 4.81, 20.268], [10.008, 7.465, 17.476], [9.111, 1.731, 12.17]]}, "structure_after_r2SCAN": {"cell_angstrom": [10.5, 10.5, 29.0], "elements": "O O O O O O Si O Si Si Si O O O O O Si Si Si O O O O O O Si Si Si O O O Si O O O O Si O O O O Si O O O O Si Si O O Si Si O O Si O O O O O Si Si Si Si O O O Si O O O Si O O Hf O O Hf O Hf O O O Hf O Hf O O O O Hf O Hf Hf Hf Hf O O O O O O Hf O O O Hf O Hf O O O O Hf O O Hf Hf O O O Hf O O Hf O Hf O O O Hf Hf O O O Hf Hf O O O O Hf O O O La O Y O Y O Y O Y O O Y La O Y O O O O", "tags": "10111001101101000101001001100010000101111001000010001111001111100101010121112212222122111221211121121122211112112222121221122112211122122111222111111111111111111111", "positions_angstrom": [[7.946, 2.712, 9.633], [5.072, 6.774, 6.416], [5.792, 4.036, 9.385], [7.549, 4.649, 11.342], [9.36, 9.698, 11.873], [7.881, 7.636, 6.079], [1.552, 8.604, 6.422], [1.198, 9.784, 15.573], [4.542, 5.048, 9.514], [4.148, 9.952, 6.254], [8.318, 0.484, 11.679], [5.211, 6.423, 10.025], [2.979, 3.093, 6.323], [2.318, 3.63, 12.8], [3.766, 5.393, 8.146], [9.77, 1.144, 8.511], [4.413, 2.364, 6.555], [5.419, 8.888, 15.802], [8.202, 1.289, 8.915], [3.44, 4.457, 10.525], [1.189, 4.68, 7.905], [5.832, 3.13, 6.247], [0.964, 8.255, 11.862], [2.469, 7.542, 7.286], [9.342, 5.638, 5.358], [1.918, 7.311, 10.937], [4.163, 9.385, 10.906], [9.357, 4.074, 5.805], [6.7, 7.83, 8.271], [0.802, 9.751, 7.285], [1.219, 6.63, 9.667], [0.252, 5.694, 8.766], [4.373, 0.968, 5.707], [9.897, 6.681, 7.766], [2.63, 5.498, 5.823], [7.702, 7.12, 10.558], [3.447, 0.871, 8.708], [7.102, 10.58, 12.655], [0.612, 9.881, 9.879], [6.087, 2.627, 11.686], [9.425, 6.301, 12.261], [7.42, 2.819, 6.527], [1.883, 1.278, 8.525], [4.573, 5.12, 12.834], [0.444, 3.66, 5.717], [4.423, 2.023, 8.143], [1.805, 4.212, 6.448], [0.62, 0.262, 8.524], [4.569, 5.23, 16.265], [3.784, 10.035, 7.847], [9.432, 7.019, 6.226], [6.34, 7.835, 6.693], [6.217, 4.903, 19.694], [9.62, 5.158, 9.814], [6.315, 7.559, 9.804], [3.126, 8.239, 10.4], [8.34, 2.939, 5.119], [7.462, 1.465, 7.46], [2.654, 7.097, 17.117], [3.857, 0.373, 10.205], [3.208, 4.804, 12.12], [8.66, 5.805, 10.971], [3.553, 6.484, 15.912], [3.541, 6.37, 6.871], [8.438, 3.956, 7.203], [7.832, 0.245, 10.083], [2.795, 9.296, 5.549], [6.809, 3.425, 10.501], [5.598, 9.187, 6.129], [1.249, 0.393, 12.268], [0.24, 7.899, 5.682], [0.454, 9.759, 11.495], [7.561, 3.356, 21.412], [2.5, 5.741, 14.917], [2.643, 6.992, 19.138], [7.55, 3.082, 15.067], [7.56, 10.357, 21.413], [3.722, 1.602, 21.91], [6.95, 8.476, 15.799], [1.057, 6.851, 23.005], [7.604, 1.604, 23.37], [10.089, 6.853, 21.611], [10.088, 3.353, 21.613], [7.768, 3.568, 19.209], [2.352, 5.102, 23.381], [1.057, 3.351, 23.005], [9.347, 8.232, 14.624], [4.156, 9.669, 12.453], [9.055, 3.464, 17.647], [7.604, 5.104, 23.368], [6.311, 3.351, 22.999], [2.521, 10.338, 18.167], [8.974, 5.102, 21.897], [1.769, 3.678, 19.337], [4.738, 4.61, 18.254], [7.919, 10.307, 19.239], [-0.089, 1.602, 23.425], [0.973, 8.214, 19.346], [6.199, 3.29, 17.763], [5.165, 1.601, 23.431], [2.884, 3.698, 17.704], [0.97, 5.546, 19.034], [1.057, 10.351, 23.005], [-0.09, 5.103, 23.427], [2.311, 6.855, 21.424], [8.961, 5.114, 19.832], [9.859, 6.91, 18.954], [7.767, 6.609, 18.14], [2.992, 10.253, 16.267], [10.087, 10.351, 21.614], [4.95, 2.682, 14.383], [3.562, 1.544, 16.213], [4.835, 10.352, 21.618], [6.311, 6.851, 22.998], [2.352, 1.605, 23.382], [5.164, 8.601, 23.43], [9.861, 9.597, 16.167], [8.974, 1.602, 21.898], [8.458, 1.662, 19.801], [2.309, 3.356, 21.422], [7.562, 6.856, 21.412], [6.485, 6.964, 19.556], [6.439, 0.544, 18.103], [2.352, 8.604, 23.379], [3.724, 8.601, 21.908], [3.618, 8.647, 19.86], [4.658, 10.263, 19.099], [5.164, 5.102, 23.43], [7.603, 8.603, 23.367], [5.166, 10.284, 14.969], [1.022, 10.384, 19.433], [9.394, 2.994, 15.816], [-0.09, 8.6, 23.427], [4.835, 3.352, 21.618], [4.63, 9.315, 17.182], [6.311, 10.35, 23.0], [8.975, 8.602, 21.897], [4.786, 6.658, 18.528], [6.259, 9.004, 19.582], [8.813, 8.472, 19.843], [4.836, 6.851, 21.616], [3.722, 5.101, 21.909], [2.309, 10.358, 21.423], [9.678, 5.022, 15.197], [0.791, 2.689, 14.959], [7.58, 8.145, 13.152], [7.106, 6.214, 14.116], [5.147, 1.007, 12.96], [0.95, 1.856, 19.444], [0.581, 2.28, 12.871], [9.826, 10.224, 18.212], [6.391, 4.251, 13.545], [4.379, 7.74, 15.219], [8.175, 6.52, 16.03], [2.252, 6.169, 12.045], [5.681, 8.877, 10.484], [6.11, 1.774, 16.187], [0.474, 6.544, 14.082], [9.055, 0.876, 15.769], [2.957, 3.474, 15.332], [4.005, 1.47, 19.825], [3.382, 5.016, 19.821], [9.892, 7.603, 17.067], [9.125, 1.821, 12.013]]}, "run_times": ["melt and quench of 2 cells with the learned potential PET-MAD, 64 runs (164 atoms): 2,254 to 5,238 s each on 4 vCPUs (AMD EPYC, Intel Xeon).", "r²SCAN relaxation, 128 runs (164 atoms): 128 to 759 s each on 16 vCPUs (AMD EPYC, Intel Xeon).", "HSE06 single point, 4 runs (164 atoms): 476 to 512 s each on 16 vCPUs (AMD EPYC)."]}